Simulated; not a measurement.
{"formula": "La3Si2", "space_group": "P4/mbm", "property": "electric field gradients and quadrupole couplings", "method": {"name": "r²SCAN", "program": "dft", "known_error": "In our tests on 74 crystals, none a known magnet or with a U, 83 quadrupole couplings lay typically 10% from the measured ones, but small ones can be far off, and in four salts with nearly degenerate d orbitals Fe's Mössbauer splittings were mostly 1.6 to 3 times too large."}, "notes": ["The gradients are for atoms at rest. Vzz is the tensor's principal value of largest size. A coupling is the size of eQVzz/h, for the isotope's tabulated quadrupole moment Q (Stone, IAEA, INDC(NDS)-0833, 2021). A site's number counts its element's sites in the structure's order.", "The gradients are those of the magnetic state, whose order, uneven filling of the orbitals or slight distortion can give a site a gradient or an asymmetry that the structure's symmetry forbids. Where it makes a site's atoms differ, the largest is given. An NQR line leaves out the hyperfine field of that order, which would split it."], "caution": "Some of these results are doubtful; see the notes after them.", "values": {"sites": {"La1": {"Vzz_1e21_V_per_m2": 14.0, "asymmetry": 0.0, "Vzz_axis": "along c", "isotope": "139La", "quadrupole_coupling_size_MHz": 69.6, "highest_NQR_line_MHz": 14.9}, "La2": {"Vzz_1e21_V_per_m2": 14.5, "asymmetry": 0.23, "Vzz_axis": "at right angles to c", "isotope": "139La", "quadrupole_coupling_size_MHz": 72.0, "highest_NQR_line_MHz": 15.3}, "Si": {"Vzz_1e21_V_per_m2": 2.42, "asymmetry": 0.35}}}, "structure": {"cell": {"a": 7.954, "c": 4.47}, "sites": [["La", "2a", 0, 0, 0], ["La", "4h", 0.1763, 0.6763, 0.5], ["Si", "4g", 0.3914, 0.8914, 0]], "relaxed_in": "r²SCAN", "starting_structure": "a calculated one from the Materials Project"}, "ground_state": {"method": "r²SCAN", "program": "dft", "energy_above_hull_meV_per_atom": 12, "magnetic_order": "ferromagnetic", "kind_of_order_is_decided_in_this_method": false}, "notes_on_the_results": {"notes": ["At Si, a coarser mesh of k-points may change the gradient by up to a quarter, or by 0.04 × 10²¹ V/m² where it is small.", "The remaining notes are on the crystal's structure and ground state.", "The magnetic order is undecided, since the lowest states are too close to rank with confidence. DFT often gives a metal weak moments that the real one lacks, so this one's may not be real."]}, "run_times": {"this_property": ["r²SCAN single point with electric field gradients, 2 runs (10 atoms, spin-polarised): 20 s (648 k-points) and 33 s (1,408 k-points) on 16 vCPUs (AMD EPYC)."]}}